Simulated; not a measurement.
{"property": "adsorption energy", "adsorbate": "SiCl4", "adsorbate_name": "silicon tetrachloride", "adsorbate_formula": "Cl4Si", "surface": "Ru(0001), with a quarter layer of O in hcp hollows (2×2)", "series": ["Adsorption of the chlorosilanes on Ru(0001), with a quarter layer of O in hcp hollows (2×2), changing the number of Cl", "Adsorption of the methylchlorosilanes on Ru(0001), with a quarter layer of O in hcp hollows (2×2), changing the number of Cl", "Adsorption of the compounds SiX4 on Ru(0001), with a quarter layer of O in hcp hollows (2×2), changing the ligands", "Adsorption of the compounds MCl4 on Ru(0001), with a quarter layer of O in hcp hollows (2×2), changing the central atom M", "Adsorption of SiCl4 on metals with adsorbed O, changing the metal, with its usual cover of O", "Adsorption of SiCl4 on the metals, nitrides and oxides that meet in selective deposition, changing the surface", "Adsorption of SiCl4 on Ru(0001), changing how the surface is ended"], "definition": "The energy of the slab with one adsorbate, less those of the relaxed clean slab and the free adsorbate, so that a negative one means binding. It has no zero-point, thermal or spin–orbit term.", "method": "Plane-wave PAW DFT, with a dipole correction and Gaussian smearing of 0.2 eV, extrapolated to none. r²SCAN+rVV10 relaxed the slabs at a cutoff of 570 eV with a shifted 2×2 mesh, and their energies are single points with a shifted 3×3 mesh. rev-vdW-DF2 and vdW-DF2 each relaxed the lowest structure and its references again, with no search of its own (so a looser form may be lower in it) and with the slab scaled to its own lattice, at 510 eV (570 for vdW-DF2). The free adsorbate is in a box, at Γ with 0.01 eV of smearing. The DFT code's cutoffs are the middle of a smooth edge, and its single points have its search for lower electronic states. The slab's runs have no spin.", "slab": "The slab was cut from the bulk crystal, with 4 atomic layers. The lowest 2 are held at the bulk's places. Its cell has 64 Ru and 4 O, and one adsorbate on one side, which is 0.99 per nm².", "search": "The learned potential PET-MAD with D3 and another learned potential proposed poses from 208 starts and 48 further moves. DFT took a few steps in 11 trials, and went on to relax 3. The search was for the whole molecule, and didn't look for its reactions, whose products may lie much lower. Starts were put in contact, so a barrier may lie between the gas and a structure here.", "known_errors": "This sort of face wasn't checked against measurements. On others r²SCAN+rVV10 mostly bound small adsorbates too strongly, with mean errors of 23% for atoms, radicals and CO on bare metals, 31% for other molecules there and 41% on bare conducting compounds. Against the RPA on its own structures, on Cu, Ru, Mo and TiN, r²SCAN+rVV10 bound molecules more strongly by 0.42 eV on average (44%, in 38 cases), and atoms and radicals by 0.45 eV (12%, in 17). rev-vdW-DF2 did so by 21% and 13%. In 70 random cases, two searches that were at least as thorough as this one differed by over 0.05 eV in five (by up to 1.2 eV, or about 50%), and in a sixth only one of them found a minimum with the molecule whole. So a lower structure is missed in a few per cent or more. In 25 cases, 1.3 to 2 times the area moved the energy by 0.02 eV on average (1%), and 0.19 at most. On ten metallic faces two more held layers moved CO's and O's energies by 0.06 eV on average (2%), and by 0.13 at most.", "adsorption_energy_eV": {"r²SCAN+rVV10": -0.79, "rev-vdW-DF2": -0.62, "vdW-DF2": -0.48}, "agreement": "The 3 functionals agree on the sign. They span 0.31 eV, or 39% of r²SCAN+rVV10's value.", "lower_product_from_another_start": {"about": "So in r²SCAN+rVV10 the whole adsorbate is at best metastable. The barrier to this wasn't calculated and may be high, and other products may lie lower.", "binding": "It is split into Cl2Si (bonded to the surface's O and Ru) and 2 × Cl (bonded to the surface's Ru). Within the adsorbate 2 Si–Cl bonds opened. Within the slab 1 Ru–O bond opened.", "energy_from_the_same_zero_eV": {"r²SCAN+rVV10": -2.98, "rev-vdW-DF2": -2.67, "vdW-DF2": -1.57}}, "log10_of_the_desorption_rate_per_s": {"about": "Only an estimate, which takes the binding energy for the barrier. Its prefactor of 1e16 per second is assumed, and could be off by two or three powers of ten. Each 0.1 eV of error in the energy is about another, and r²SCAN+rVV10 mostly binds too strongly, so the true rate is probably higher, and may lie outside the range. A reaction may come first.", "150 °C": {"r²SCAN+rVV10": 7, "range_over_the_functionals": [7, 10]}, "300 °C": {"r²SCAN+rVV10": 9, "range_over_the_functionals": [9, 12]}}, "in_r²SCAN+rVV10": {"geometry": {"about": "A bond here is a distance within 0.4 Å of the sum of two covalent radii, or 0.3 Å with H.", "binding": "1 of its Cl is bonded to 1 Ru of the surface.", "bonds_to_the_surface": {"adsorbate Cl (which had bonds to 1 Si) to surface Ru": {"ang": [2.61], "bond_index_ICOBI": [0.17]}}, "height_of_its_lowest_Cl_over_the_outermost_O_ang": 1.42, "its_most_changed_bonds_free_and_adsorbed_ang": {"Si–Cl": [[2.022, 2.074], [2.022, 2.012], [2.022, 2.013], [2.022, 2.019]]}, "largest_move_in_the_slab_but_for_H_ang": {"Ru": 0.05}, "shortest_distance_to_its_periodic_images_ang": 7.44}, "parts_of_the_energy_eV": {"straining_the_slab": 0.02, "straining_the_adsorbate": 0.05, "joining_the_two_in_those_shapes": -0.86}, "rVV10's_term_within_the_whole_eV": -0.49, "bader_charges_e": {"net_on_the_adsorbate's_atoms": 0.02, "at_its_closest_bonds_before_and_after": {"adsorbate Cl (which had bonds to 1 Si)": [-0.76, -0.74], "surface Ru": [-0.01, 0.04]}}, "dipole_of_the_free_adsorbate_debye": 0.0, "work_function_clean_and_covered_eV": [5.29, 4.73], "d_band_centre_of_the_clean_site_from_the_fermi_level_eV": {"Ru": -1.64}, "vibrations": {"about": "Harmonic and unscaled. The slab is fixed but for atoms bonded to the adsorbate (unless 6.5 or more times as heavy as their partner), so some modes are partly the slab's. The zero-point change is with all of it fixed. The adsorbed list has only modes with over 12% of their kinetic energy on the adsorbate. Modes against the surface are rough, and those under 100 cm⁻¹ aren't listed.", "free_per_cm": [614, 611, 611, 416, 218, 218, 218, 145, 145], "adsorbed_per_cm": [623, 614, 545, 399, 231, 219, 210, 159, 149], "change_of_zero_point_energy_on_adsorption_eV": 0.01}, "structure": {"about": "In Å, from the slab's nearest atom, with z along the outward normal.", "cell_ang": [[10.788, 0.0, 0.0], [-5.394, 9.343, 0.0], [0.0, 0.0, 28.0]], "adsorbate": ["Si 0.05 1.28 3.98", "Cl 0.08 0.37 5.78", "Cl -1.62 2.39 3.80", "Cl 1.74 2.36 3.73", "Cl 0.01 -0.27 2.60"], "nearest_atoms_of_the_slab": ["Ru 0.00 0.00 0.00", "O 0.01 3.10 1.17", "O 2.70 -1.57 1.18", "O -2.69 -1.57 1.18", "Ru 1.28 -2.40 0.04", "Ru -1.27 -2.40 0.05", "Ru 1.44 2.29 0.04", "Ru 2.71 0.08 0.04", "Ru -2.71 0.08 0.04", "Ru -1.43 2.29 0.04"]}}, "as_the_other_functionals_relaxed_it": {"rev-vdW-DF2": {"lattice_longer_by_percent": 0.5, "bond_from_its_Cl_to_Ru_ang": 2.62}, "vdW-DF2": {"lattice_longer_by_percent": 3.6, "binding": "Its Cl is near enough to the surface's Ru for a long or partial bond.", "distance_from_its_Cl_to_Ru_ang": 3.07}}, "orbital_levels_from_the_vacuum_eV": {"about": "An empty level within 1.2 eV of the vacuum is left out.", "r²SCAN+rVV10": {"free_adsorbate": {"highest_filled": -8.47, "lowest_empty": -1.39}}}, "runs_below": "They are those on the slab with its adsorbate, and any that ran out of memory. The references' had like inputs, and are left out with their warnings. The first steps were stopped after six on purpose, which the DFT code can call a failure.", "run_times": ["relaxations with a learned potential, and not DFT (73 atoms): 18 s on one shared H100.", "search for poses with the learned potential PET-MAD-S 1.6.0 and D3 (73 atoms): 533 s on 16 vCPUs (Intel Xeon).", "r²SCAN+rVV10 first steps from several poses in the DFT code, 4 runs (73 atoms): 158 to 1,108 s each on 8 vCPUs (AMD EPYC).", "r²SCAN+rVV10 relaxation, 2 runs (73 atoms): 234 to 490 s each on 8 vCPUs (AMD EPYC).", "r²SCAN+rVV10 forces at displaced structures, for vibrations, in the DFT code (73 atoms): 2,031 s on 8 vCPUs (AMD EPYC).", "r²SCAN+rVV10 single point, 2 runs (73 atoms): 272 to 548 s each on 8 vCPUs (AMD EPYC).", "rev-vdW-DF2 relaxation, 2 runs (73 atoms): 157 to 199 s each on 8 vCPUs (AMD EPYC, Intel Xeon).", "rev-vdW-DF2 single point, 2 runs (73 atoms): 86 to 110 s each on 8 vCPUs (AMD EPYC).", "vdW-DF2 relaxation, 2 runs (73 atoms): 195 to 284 s each on 8 vCPUs (AMD EPYC, Intel Xeon).", "vdW-DF2 single point, 2 runs (73 atoms): 95 to 189 s each on 8 vCPUs (AMD EPYC, Intel Xeon)."]}